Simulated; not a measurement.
{"formula": "CaMgSnF6", "space_group": "P312", "property": "band gap under pressure", "method": {"name": "r²SCAN, from cells of slightly less and more volume with the shape and atoms relaxed, at 0 K", "program": "dft", "known_error": "In our tests of r²SCAN on nine mostly stiff crystals without moments, the gap's dE/d ln V was on average 1.0 eV from the measured one and its dE/dP 7 meV per GPa, though a soft crystal's error per GPa can be many times that."}, "notes": ["The slopes leave out spin–orbit coupling, which can change them.", "The remaining notes are on the crystal's structure and ground state.", "The gap of a halide in r²SCAN is typically 25 to 35% too narrow, by our tests."], "values": {"gap_slope_with_pressure_meV_per_GPa": -109, "gap_slope_with_log_volume_eV": 6.49, "least_direct_gap_slope_with_log_volume_eV": 6.15, "hydrostatic_bulk_modulus_GPa": 59.7}, "structure": {"cell": {"a": 5.619, "c": 4.94}, "sites": [["Ca", "1a", 0, 0, 0], ["Mg", "1c", "1/3", "2/3", 0], ["Sn", "1f", "2/3", "1/3", 0.5], ["F", "6l", 0.0376, 0.3654, 0.2215]], "relaxed_in": "r²SCAN", "starting_structure": "a calculated one from the Alexandria database"}, "ground_state": {"method": "r²SCAN", "program": "dft", "energy_above_hull_meV_per_atom": 123, "band_gap_eV": 4.49, "band_gap_with_spin_orbit_eV": 4.44, "magnetic_order": "none"}, "notes_on_the_results": {"notes": ["With 2% less and more volume (steps of 0.02 in ln V), and the shape and atoms relaxed, the pressure changes by +1.23 and −1.16 GPa, which is a bulk modulus of 59.7 GPa. Each 1% of volume changes a by 0.11% and c by 0.79%.", "The r²SCAN gap changes by −132 meV when squeezed and by +128 meV when stretched, so dE/d ln V is 6.49 eV and dE/dP is −108.7 meV per GPa.", "The least direct gap changes by −126 meV when squeezed and by +120 meV when stretched, so its dE/d ln V is 6.15 eV and its dE/dP is −103.0 meV per GPa."]}, "run_times": {"this_property": ["r²SCAN relaxation in a fixed cell, 5 runs (9 atoms, 324 k-points): from 5 s (1 step) to 17 s (4 steps) on 16 vCPUs, summing to 47 s.", "r²SCAN single point with band energies, 3 runs (9 atoms, 80 k-points, bands at 41 k-points): 11 to 12 s each on 4 vCPUs (AMD EPYC), summing to 34 s.", "Together these used 15 vCPU-minutes."]}}